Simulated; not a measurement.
{"formula": "Ga6Cr4Se15", "space_group": "Cm", "property": "Bader charges", "method": {"name": "r²SCAN, with Bader's analysis of the density", "program": "our DFT code", "known_error": "In our tests on over 100 crystals, our DFT code's and VASP's mean charges of an element differed by 0.01 e in the median, and by about 0.3 e at most, in perchlorates, where our DFT code's match a calculation with all the electrons."}, "notes": ["Sites are numbered by element in the order of the structure's list, and are given only where an element's atoms differ by 0.05 e or more.", "A Bader charge is not an oxidation state: in a salt it's usually smaller, and in an alloy it also counts how the atoms share the space.", "Our own script averages the atoms' charges, and gives any maximum of the density on a bond between two like atoms of a non-metal or metalloid to those atoms.", "The remaining notes are on the crystal's structure and ground state.", "r²SCAN can choose the wrong magnetic order, or give one to a crystal that really has none."], "caution": "The crystal's structure or ground state is in some doubt; see the notes after the results.", "values": {"mean_charges_e": {"Ga": 1.08, "Cr": 1.27, "Se": -0.77}, "charges_of_unlike_sites_e": {"Se1": -0.72, "Se2": -0.78, "Se3": -0.73, "Se4": -0.68, "Se5": -0.76, "Se6": -0.85, "Se7": -0.79, "Se8": -0.77, "Se9": -0.7, "Se10": -0.84}, "mean_basin_volumes_Å3": {"Ga": 14.4, "Cr": 11.2, "Se": 30.6}}, "structure": {"cell": {"a": 6.657, "b": 11.403, "c": 15.801, "beta": 100.17}, "sites": [["Ga", "4b", 0, 0.1583, 0], ["Ga", "4b", 0.0209, 0.3326, 0.4785], ["Ga", "4b", 0.2587, 0.169, 0.7964], ["Cr", "2a", 0.2769, 0, 0.2399], ["Cr", "2a", 0.3853, 0, 0.6363], ["Cr", "4b", 0.2784, 0.3428, 0.2388], ["Se", "2a", 0.0916, 0, 0.7243], ["Se", "2a", 0.5706, 0, 0.1545], ["Se", "2a", 0.6869, 0, 0.5528], ["Se", "2a", 0.8092, 0, 0.9378], ["Se", "2a", 0.98, 0, 0.3233], ["Se", "4b", 0.0764, 0.1679, 0.1558], ["Se", "4b", 0.0752, 0.3472, 0.7488], ["Se", "4b", 0.1977, 0.1496, 0.5211], ["Se", "4b", 0.3306, 0.1572, 0.9533], ["Se", "4b", 0.4815, 0.1679, 0.323]], "relaxed_in": "r²SCAN", "starting_structure": "a calculated one from the Alexandria database"}, "ground_state": {"method": "r²SCAN", "program": "our DFT code", "energy_above_hull_meV_per_atom": 66, "magnetic_order": "ferromagnetic", "kind_of_order_is_decided_in_this_method": false}, "notes_on_the_results": {"notes": ["The remaining notes are on the crystal's structure and ground state.", "The magnetic order is undecided, since the lowest states are too close to rank with confidence.", "Calculated moments can open a gap as narrow as this crystal's in one that is really a metal, as r²SCAN's do in TaSe₂, though a real gap may also be wider."]}, "run_times": {"this_property": ["Our DFT code, r²SCAN single point with Bader charges (25 atoms, 72 k-points, spin-polarised): 2.6 min on 16 vCPUs (AMD EPYC)."]}}